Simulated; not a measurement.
{"formula": "TaON", "space_group": "P2_1/c", "property": "a calculation that gave no result", "of": {"calculation": "a search for hops in a learned potential", "settings": {"ion": "O", "by": "vacancy"}}, "method": {"name": "a search for hops in a learned potential, for the crystal as relaxed in r²SCAN", "program": "UPET 0.3.1, and our DFT code"}, "notes": ["The remaining notes are on the crystal's structure and ground state.", "The gap in r²SCAN is typically 20 to 30% too narrow, by our tests."], "caution": "The crystal's structure or ground state is in some doubt; see the notes after the results.", "structure": {"cell": {"a": 4.971, "b": 5.035, "c": 5.186, "beta": 99.63}, "sites": [["Ta", "4e", 0.2069, 0.0453, 0.2839], ["O", "4e", 0.4378, 0.1742, 0.653], ["N", "4e", 0.0558, 0.744, 0.5211]], "relaxed_in": "r²SCAN", "starting_structure": "a measured one from the Crystallography Open Database"}, "ground_state": {"method": "r²SCAN", "program": "our DFT code", "energy_above_hull_meV_per_atom": 0, "magnetic_order": "none"}, "notes_on_the_results": {"notes": ["No barrier is given for O by vacancies in all three directions, since the search in the learned potential failed to reach the saddle of a hop that may decide the barrier, and a second search, in PET-OMat, gave no sound path either. So DFT had no sound path to calculate. The search ran in the learned potential PET-MAD, in a supercell of 72 atoms that repeats every 9.3 Å, with the crystal's lattice held. The vacancy and its saddles were then relaxed again in a cell of 288 atoms (14.5 Å), whose energies are given. The potential has no notion of charge. Energies are counted from the vacancy's lowest form. The lowest hops are one of 2.51 Å, with its saddle at 0.85 eV; one of 2.70 Å in the bc plane, at 1.01 eV; one of 2.74 Å, at 1.24 eV; one of 3.74 Å, at 3.09 eV; one of 3.96 Å, at 3.72 eV. Of 13 candidate hops, 9 were followed to a saddle. As the potential relaxes them, without DFT, the hops that it followed to a saddle cross the crystal in all three directions at 6.53 eV, which is at best an upper limit. That figure doesn't count as a value. Halfway along, and roughly relaxed by the potential in the smaller cell, one hop whose saddle wasn't reached lies at 3.16 eV. The search broke down there, so that is no result. Its band had its highest image at 32.68 eV when given up, which is no result either. The search was then repeated with PET-OMat as the potential. As the potential relaxes them, without DFT, the hops that it followed to a saddle cross the crystal in all three directions at 6.40 eV, which is at best an upper limit. That figure doesn't count as a value. Halfway along, and roughly relaxed by the potential in the smaller cell, one hop whose saddle wasn't reached lies at 0.70 eV. The search broke down there, so that is no result. Its band had its highest image at 24.33 eV when given up, which is no result either. Every barrier, place, length and energy here, but the perfect crystal's, comes from structures that the learned potential relaxed and DFT didn't. Fixed settings of the search for hops, unless a run says otherwise: BFGS relaxes the defect's forms to 0.015 eV/Å or for 150 steps, whichever comes first. A band starts with 5 to 9 images between its ends, and has springs of 1 eV/Å² and the improved tangent. FIRE moves it to 0.3 eV/Å or for 25 steps, and then, with its top image climbing and looser limits for the others, to 0.04 eV/Å or for 80 steps. A band that passes a resting place is split there. A top image that hasn't settled is then moved on its own, by BFGS. A hop is given up if its ends relax to other places, if over 0.12 eV/Å is left on its top image, or if an atom jumps over 2.2 Å between images. In a larger cell BFGS relaxes each form and saddle to 0.01 eV/Å or for 110 steps, with a saddle kept from moving along its band. Any band still running 120 minutes into the search is stopped, and so is any relaxation at 180 minutes. In the supercell the potential has 0.96 eV for the saddle that limits its own easiest path, and on the same structures, with no atom moved, a second potential, PET-OMat, has 0.93 eV.", "The remaining notes are on the crystal's structure and ground state.", "Only estimates put some other structures of this formula higher, so one may still be lower. They rest partly on a stored DFT result in ABINIT's r²SCAN, shifted by a fit to the scale of our DFT code's r²SCAN, and partly on a structure that a learned potential relaxed, and DFT didn't."]}, "run_times": {"this_calculation": ["The learned potential PET-MAD, relaxations and nudged elastic bands for a vacancy's hops (71 atoms, at least 9 paths, minima and saddles relaxed again with 287 atoms): 40 min on 16 vCPUs (Intel Xeon).", "The learned potential PET-OMat, relaxations and nudged elastic bands for a vacancy's hops (71 atoms, at least 8 paths, minima and saddles relaxed again with 287 atoms): 23 min on 16 vCPUs (Intel Xeon).", "Together these used 17 vCPU-hours."]}}